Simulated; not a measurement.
{"step": "CH3C(CH2)(CH3)N* → CH3C(CH2)CH3* + N*", "face": "Mo(321)", "about": "Part of a network of reactions for the thermal atomic layer deposition of Mo on itself. The slab was cut from the crystal at rev-vdW-DF2's lattice (a = 3.149 Å), and is 8.2 Å thick, with its lowest 45% of atoms held. It has narrow (110) terraces, between close-packed steps. In rev-vdW-DF2's tests of this slab with Cl, CO and an adatom, a finer k-mesh than the energies' moved an energy of adsorption by up to 0.02 eV (0.9%), a wider cell (where the site was the same) by 0.010 eV (0.5%), and more held layers by 0.007 eV (0.4%), where the percentages are of those energies' mean size.", "method": "Plane-wave PAW DFT in our DFT code. rev-vdW-DF2 made the structures and vibrations, from starts that learned potentials proposed, and r²SCAN+rVV10, optB88-vdW and RPBE are single points on those structures. optB88-vdW is close kin to rev-vdW-DF2, so their agreement shows little, and RPBE has no dispersion, so it binds large fragments too weakly. A star marks what is adsorbed. Each fragment is alone in its cell on a clean face, where a film that grows is crowded and rough. Energies are electronic, with no zero-point energy unless they say so. The slab is Mo66, with its lowest 30 atoms held, in a cell of 1.11 nm² by 25 Å, with a dipole correction. Its k-mesh is 2×2 shifted for structures and 3×3 for energies, which are extrapolated from a Gaussian smearing of 0.2 eV. Each energy had a search for lower electronic states. rev-vdW-DF2's also tested for a magnet, and the other methods have spin only where it found one. Wavenumbers are with the slab held still, so by the reduced mass the stretch of a bond to one of its atoms is too low, by up to about half where that atom is much the lighter. Reactants and products are each at their lowest found, and apart, from runs that aren't among those timed here. Atoms count as bonded within 1.22 times the sum of their covalent radii plus 0.1 Å, and hollows of different stacking aren't told apart.", "search": "The learned potential PET-MAD began 18 scans and 40 guesses with the bonds half made, and refined the lowest, which it also tried at 24 other places. Another learned potential climbed from 32 copies of the lowest tops. DFT tried 4 of the lowest paths, and a lower one may exist. Moves between sites and conformers are taken to be faster than the step. One calculator jumped between all these structures, which is the likely cause of any warning on its trajectory's energy.", "known_errors": ["Against 15 barriers of small molecules on Ru, Rh, Ir and NiAl, derived from measurements (three are those of functionals that match molecular beams, one of them RPBE), the mean absolute error was 0.41 eV (46% of the mean size) in rev-vdW-DF2, 0.50 (55%) in r²SCAN+rVV10, 0.35 (39%) in optB88-vdW and 0.16 (18%) in RPBE. On average rev-vdW-DF2 put the 7 from the gas 0.56 eV (77%) too low, the 5 splittings on the surface 0.29 eV (31%) too low and the 3 recombinations 0.28 eV (22%) too high. In rev-vdW-DF2, 29 differences between them of over 0.2 eV (0.87 on average) were 58% off, and 86% had the right sign. So rev-vdW-DF2 missed our pass mark (0.2 eV and 25%, with differences under 50% off and 85% right in sign). RPBE met it. Trends between faces are barely tested. No measured case had a halogen, a precursor or a large ligand, or was on Mo or a silicide.", "A random 162 steps were searched again on PET-MAD alone, about three times as hard and from another seed. In rev-vdW-DF2 its top was over 0.1 eV lower (about 14% of a typical barrier) in 24, and that much higher in 11. Only 10 of the lower ones were converged saddles that lead to the products, and those were at most 0.5 eV lower.", "As a test of the program alone, VASP made r²SCAN+rVV10 single points on the same structures for 1099 steps of smaller fragments without spin. Its barriers differed from our DFT code's by a mean 0.004 eV (0.6% of their mean size), and by at most 0.03."], "outcome": "The top is a saddle that was converged on DFT's forces, with a negative curvature along its mode. DFT relaxations from its two sides gave the structures before and after it. Those could stop at 0.05 eV/Å, so either may be a shelf and no true minimum.", "top_above_the_reactants_eV": {"rev-vdW-DF2": 0.9, "r²SCAN+rVV10": 0.94, "optB88-vdW": 0.9, "RPBE": 0.87, "range": "0.07 eV, 8% of their mean size (0.04 eV without RPBE)"}, "reaction_energy_eV": {"rev-vdW-DF2": -0.13, "r²SCAN+rVV10": -0.22, "optB88-vdW": -0.16, "RPBE": -0.6, "range": "0.47 eV, 169% of their mean size (0.09 eV without RPBE)", "signs": "agree"}, "rates": {"about": "By transition-state theory, at kT/h over the highest in free energy of the top and the two sides, with no tunnelling, diffusion or count of equivalent paths. Where two fragments meet, a constant is per site, and is to be multiplied by both coverages. The adsorbate's atoms vibrate harmonically on a rigid slab, with imaginary modes and those under 50 cm⁻¹ raised to that, which understates the entropy of what is loosely bound.", "°C": [200, 300, 400], "forward": {"rev-vdW-DF2_zero_point_change_to_the_top_eV": -0.06, "rev-vdW-DF2_prefactor_over_the_top_at_300_°C_per_s": "2.3e+13", "log10_rate_constant_per_s": {"rev-vdW-DF2": [4.4, 6.0, 7.2], "r²SCAN+rVV10": [3.9, 5.7, 6.9], "optB88-vdW": [4.4, 6.0, 7.2], "RPBE": [4.7, 6.3, 7.4], "range": [0.8, 0.6, 0.5], "range_without_RPBE": [0.5, 0.3, 0.3]}}, "backward": {"rev-vdW-DF2_zero_point_change_to_the_top_eV": -0.01, "rev-vdW-DF2_prefactor_over_the_top_at_300_°C_per_s": "1.7e+12", "log10_rate_constant_per_s": {"rev-vdW-DF2": [1.4, 3.3, 4.6], "r²SCAN+rVV10": [0.0, 2.1, 3.6], "optB88-vdW": [1.0, 3.0, 4.4], "RPBE": [-3.3, -0.6, 1.3], "range": [4.7, 3.9, 3.3], "range_without_RPBE": [1.4, 1.2, 1.0]}}}, "in_rev-vdW-DF2": {"apart": {"CH3C(CH2)(CH3)N*": "C to 2 Mo; H to 1 Mo; N to 3 Mo", "CH3C(CH2)CH3*": "C to 2 Mo; C to 1 Mo", "N*": "N to 3 Mo"}, "along_the_path": {"before": {"eV_against_the_top_on_the_structures_mesh": -0.49, "parting_C4–N13_Å": 1.51, "bonded": "C to 2 Mo; H to 1 Mo; N to 4 Mo"}, "top": {"eV_against_the_top_on_the_structures_mesh": 0.0, "parting_C4–N13_Å": 2.08, "bonded": "C to 2 Mo; N to 4 Mo"}, "after": {"eV_against_the_top_on_the_structures_mesh": -0.53, "parting_C4–N13_Å": 3.02, "bonded": "C to 2 Mo; C to 1 Mo; N to 4 Mo"}}, "at_the_top": {"bonds_to_the_slab_Å": {"C1–Mo(s)": [2.29, 2.49], "N13–Mo(s)": [2.09, 2.09, 2.12, 2.21]}, "own_bonds_Å": {"C1–C4": 1.45, "C4–C5": 1.5, "C4–C9": 1.5}, "bader_charge_e": -1.4, "bader_charges_e": {"C1": -0.36, "C4": 0.06, "C5": 0.01, "C9": 0.03, "N13": -1.21}, "work_function_eV": {"clean": 4.45, "with_it": 3.87}, "d_band_centre_of_the_bonded_atoms_when_clean_eV": -0.19, "largest_move_of_a_slab_atom_Å": 0.18, "wavenumbers_cm-1": "257i 72 125 149 187 215 224 266 381 395 399 430 450 511 580 782 898 918 965 991 1012 1037 1245 1250 1331 1349 1369 1399 1405 1425 1429 2708 2861 2898 2934 2960 2974 2982 2984", "structure_Å": "C1 0.00 0.00 1.94; H2 -0.13 -0.93 2.51; H3 -0.83 0.71 2.20; C4 1.32 0.61 2.02; C5 1.35 2.10 2.24; H6 0.64 2.62 1.57; H7 2.36 2.51 2.09; H8 1.04 2.30 3.28; C9 2.45 -0.15 2.66; H10 2.44 0.05 3.74; H11 2.35 -1.24 2.51; H12 3.42 0.18 2.25; N13 1.94 0.69 0.04; Mo(s) 0.65 -1.11 0.04; Mo(s) -1.54 0.58 0.07; Mo(s) 0.60 1.43 -1.42; Mo(s) 2.68 -0.53 -1.50; Mo(s) 3.47 1.91 -0.66"}}, "run_times": ["a search for a fragment's poses with the learned potential PET-MAD (79 atoms): 689 s on 16 vCPUs (Intel Xeon).", "a search for a step's saddles with the learned potential PET-MAD (79 atoms): 1,470 s on 16 vCPUs (Intel Xeon).", "rev-vdW-DF2 search for a saddle and its ends in our DFT code, with the learned potential PET-MAD choosing the steps, 2 runs (79 atoms): 953 to 1,560 s each on 16 vCPUs (Intel Xeon).", "rev-vdW-DF2 relaxation of a slab in our DFT code (66 atoms): 29 s on 16 vCPUs (AMD EPYC).", "rev-vdW-DF2 single point on a slab in our DFT code, with a search for lower electronic states, 3 runs (66 to 79 atoms): 16 to 947 s each on 16 vCPUs (AMD EPYC, Intel Xeon).", "r²SCAN+rVV10 single point on a slab in our DFT code, with a search for lower electronic states, 2 runs (66 to 79 atoms): 117 to 232 s each on 16 vCPUs (AMD EPYC).", "optB88-vdW single point on a slab in our DFT code, with a search for lower electronic states, 2 runs (66 to 79 atoms): 36 to 54 s each on 16 vCPUs (AMD EPYC).", "RPBE single point on a slab in our DFT code, with a search for lower electronic states, 2 runs (66 to 79 atoms): 34 to 77 s each on 16 vCPUs (AMD EPYC, Intel Xeon).", "searches for saddles and their ends with a learned potential, and not DFT (79 atoms): 12 s on one shared H100.", "rev-vdW-DF2 force constants of an adsorbate by finite differences in our DFT code, 3 runs (79 atoms): 513 to 584 s each on 16 vCPUs (AMD EPYC, Intel Xeon)."]}